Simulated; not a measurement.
{"formula": "NaCa2NpO6", "space_group": "R3", "property": "Bader charges", "method": {"name": "r²SCAN, with Bader's analysis of the density", "program": "our DFT code", "known_error": "In our tests on over 100 crystals, our DFT code's and VASP's mean charges of an element differed by 0.01 e in the median, and by about 0.3 e at most, in perchlorates, where our DFT code's match a calculation with all the electrons."}, "notes": ["A Bader charge is not an oxidation state: in a salt it's usually smaller, and in an alloy it also counts how the atoms share the space.", "Our own script averages the atoms' charges, and gives any maximum of the density on a bond between two like atoms of a non-metal or metalloid to those atoms.", "The values leave out spin–orbit coupling.", "The remaining notes are on the crystal's structure and ground state.", "Where empty 5f levels set the gap, that in r²SCAN can be far narrower than a hybrid functional's, and we haven't tested it against measurement.", "With spin–orbit coupling a gap in r²SCAN is usually too narrow, so it needn't be nearer the real one than the gap without."], "values": {"mean_charges_e": {"Na": 0.88, "Ca": 1.61, "Np": 2.87, "O": -1.16}, "mean_basin_volumes_Å3": {"Na": 8.3, "Ca": 12.5, "Np": 13.3, "O": 16.3}}, "structure": {"cell": {"a": 5.788, "c": 14.917}, "sites": [["Na", "3a", 0, 0, 0], ["Ca", "3a", 0, 0, 0.2147], ["Ca", "3a", 0, 0, 0.7275], ["Np", "3a", 0, 0, 0.5142], ["O", "9b", 0.0101, 0.7337, 0.5979], ["O", "9b", 0.0546, 0.3472, 0.1117]], "relaxed_in": "r²SCAN", "starting_structure": "a calculated one from the Alexandria database"}, "ground_state": {"method": "r²SCAN", "program": "our DFT code", "energy_above_hull_meV_per_atom": 53, "magnetic_order": "none"}, "run_times": {"this_property": ["Our DFT code, r²SCAN single point with Bader charges (10 atoms, 320 k-points): 31 s on 4 vCPUs (Intel Xeon)."]}}